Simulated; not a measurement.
{"formula": "Ag3Cr2TiSe6", "space_group": "C2/m", "property": "plasma frequency and Fermi velocity", "method": {"name": "r²SCAN", "program": "The DFT code and BoltzTraP2 26.3.1", "known_error": "In our tests on 28 metals, its plasma frequencies missed the measured ones by 13% in the median and were mostly too high, most of all in the magnets Fe and FeSn, at 1.7 and 2.6 times the measured."}, "notes": ["BoltzTraP2 interpolated the bands from 632 irreducible k-points. The sums over the Fermi surface are at 300 K, without spin–orbit coupling. The plasma frequency is Drude's, unscreened. All electrons are taken to have one mean free path λ, which isn't calculated. Correlations that make electrons heavier are left out.", "These are the figures of the magnetic order that is given, and can change much with that order.", "The remaining notes are on the crystal's structure and ground state.", "r²SCAN can give a metal moments that are too large, or that the real one lacks, and can choose the wrong order."], "caution": "Some of these results are doubtful; see the notes after them.", "values": {"plasma_frequency_eV": 0.26, "rms_fermi_velocity_1e5_m_per_s": 1.37, "resistivity_times_mean_free_path_1e-16_ohm_m2": null, "lowest_plasma_frequency_eV": 0.24, "highest_plasma_frequency_eV": 0.28, "resistivity_times_mean_free_path_along_best_axis_1e-16_ohm_m2": 984, "resistivity_times_mean_free_path_along_worst_axis_1e-16_ohm_m2": null, "spin_polarisation_of_current_percent": -100}, "structure": {"cell": {"a": 6.413, "b": 11.094, "c": 7.984, "beta": 104.39}, "sites": [["Ag", "2a", 0, 0, 0], ["Ag", "4g", 0, 0.2965, 0], ["Cr", "4h", 0, 0.1671, 0.5], ["Ti", "2d", 0, 0.5, 0.5], ["Se", "4i", 0.1048, 0, 0.3203], ["Se", "8j", 0.114, 0.329, 0.3189]], "relaxed_in": "r²SCAN", "starting_structure": "a calculated one from the Alexandria database"}, "ground_state": {"method": "r²SCAN", "program": "dft", "energy_above_hull_meV_per_atom": 67, "magnetic_order": "ferrimagnetic", "kind_of_order_is_decided_in_this_method": false}, "notes_on_the_results": {"notes": ["The plasma frequency is 0.28 eV along b, 0.27 along [101] and 0.24 at 14° from [10−1], with a root mean square of 0.26.", "The resistivity times λ is 984 × 10⁻¹⁶ Ω m² at 3° from [101], 1100 along b and 1300 at 10° from [10−1], with a harmonic mean of 1100. A product of over 999 isn't given as a value, since it is only rough, and the k-mesh's noise can make it far too low.", "The mean plasma frequency is 0.00 eV for the majority spin and 0.26 eV for the minority spin, which add in squares. In these sums the two spins have 0.00 and 0.03 states per eV and atom. With one relaxation time, the current's spin polarisation is 100%, in favour of the minority spin.", "In this method it has few carriers, whose number rests on a slight overlap of the bands, so these figures are only rough.", "The remaining notes are on the crystal's structure and ground state.", "The magnetic order is undecided, since the lowest states are too close to rank with confidence.", "The gap depends on the order: in r²SCAN and on the same k-points, another state, with opposed spins and no net moment, has a gap of 0.41 eV.", "The ground state's bands, in r²SCAN, touch or overlap only slightly, and that functional can close a real gap."]}, "run_times": {"this_property": ["r²SCAN single point with band energies, 6 runs (12 atoms, 384 k-points, spin-polarised): from 49 s (bands at 316 k-points) to 1.9 min (bands at 320 k-points) on 16 vCPUs (AMD EPYC), summing to 7.5 min.", "BoltzTraP2, band interpolation and Boltzmann transport, 3 runs (12 atoms, 5 bands): from 2 s (88 irreducible k-points) to 3 s (632 irreducible k-points) on 4 vCPUs (AMD EPYC), summing to 7 s.", "Together these used 2.0 vCPU-hours."]}}